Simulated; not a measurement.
{"formula": "Na2CeTiS4", "space_group": "P2/m", "property": "magnetic ground state among collinear orders", "method": {"name": "r²SCAN", "program": "dft", "known_error": "On compounds of Ce, Yb and the actinides in our tests, it told rightly whether a magnet has a net moment or is an antiferromagnet in 29 of 41, and gave moments to 30 of 43 that have no magnetic order. Its competing phases and elements may have used any of our builds. Put on one zero, their energies agreed within 0.13 meV per atom in nine of ten, but about one magnetic run in fifty ended in another state."}, "notes": ["The moments are spins alone, and a site's is that within a sphere whose radius is about 0.4 of its atom's shortest bond.", "The polarisation is averaged over about 0.1 eV.", "r²SCAN leaves the 4f electron of trivalent Ce at the Fermi level, which can make an insulator a metal. A partly filled 4f shell has several states in r²SCAN, and a calculation can end in one that is up to 0.1 eV per atom above the lowest.", "Without a U, r²SCAN can turn an insulating sulfide or selenide with moments into a metal, as r²SCAN did GaV₄S₈ in our tests, though most such metals had no gap in HSE06 either.", "r²SCAN can give a metal moments that are too large, or that the real one lacks, and can choose the wrong order.", "The moment on Ce is the spin alone, without the orbital moment, which opposes the spin and is usually larger."], "caution": "Some of these results are doubtful; see the notes after them.", "structure": {"cell": {"a": 6.735, "b": 3.908, "c": 6.995, "beta": 108.74}, "sites": [["Na", "1a", 0, 0, 0], ["Na", "1e", 0.5, 0.5, 0], ["Ce", "1f", 0, 0.5, 0.5], ["Ti", "1g", 0.5, 0, 0.5], ["S", "2m", 0.2696, 0, 0.7301], ["S", "2n", 0.2852, 0.5, 0.2847]], "relaxed_in": "r²SCAN", "starting_structure": "a calculated one from the Alexandria database"}, "values": {"magnetic_order": "ferromagnetic", "kind_of_order_is_decided_in_this_method": false, "net_moment_μB_per_formula_unit": 2.0, "magnetisation_T": 0.13, "site_moments_μB": {"Ce": 0.91, "Ti": 0.88}, "spin_polarisation_at_fermi_level_percent": 100, "whole_band_gap_of_the_insulating_spin_eV": 2.21, "list_of_orders": [{"order": "spins opposed in none of the Ti–Ti pairs at 3.90 Å, none at 6.63 Å and all at 7.01 Å (0.7 μB on Ce)", "energy_meV_per_magnetic_atom": -0.2}, {"order": "parallel spins (0.7 μB on Ce)", "energy_meV_per_magnetic_atom": 0}, {"order": "spins opposed in all of the Ti–Ti pairs at 3.90 Å, all at 6.63 Å and none at 7.01 Å", "energy_meV_per_magnetic_atom": 7.3}, {"order": "spins opposed in all of the Ti–Ti pairs at 3.90 Å, all at 6.63 Å and all at 7.01 Å", "energy_meV_per_magnetic_atom": 7.6}, {"order": "Ce opposed to Ti (0.7 μB on Ce)", "energy_meV_per_magnetic_atom": 20}]}, "ground_state": {"method": "r²SCAN", "program": "dft", "energy_above_hull_meV_per_atom": 73}, "notes_on_the_results": {"notes": ["By their coarse meshes of k-points, the list's energies can be several meV off.", "The magnetic order is undecided, since the lowest states are too close to rank with confidence. One of them has opposed spins and no net moment, and the values are for another.", "This is the lowest state found from 11 collinear starts. The list's distances and energies, per Ce or Ti atom, are from rougher runs with fewer k-points, on the structure to which parallel spins first relaxed. With the full k-points, the best other state (spins opposed in all of the pairs at 3.90 Å, all at 6.63 Å and none at 7.01 Å) lies 4.0 meV per Ce or Ti atom higher. Relaxing the crystal in its magnetic order failed or led to another order, so its structure is not its own minimum. The list leaves out further states, from +11.4 up.", "Parallel spins gain 15.7 meV per Ce or Ti atom by a distortion that changes the crystal's symmetry, to which an opposed order led, and the comparison allows for that. Much of that gain may come from another filling of the f orbitals, and not from the atoms' moves.", "A distortion to a lower symmetry strains the crystal by up to 0.4% and shifts atoms by up to 0.04 Å, which is averaged out in the structure that is given. Before that averaging, Ti has 6 S (4 at 2.57 and 2 at 2.63 Å).", "It is a half-metal, with its gap in the minority spin."]}}